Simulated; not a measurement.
{"material": "amorphous Ba₀.₈Hf₀.₂O₁.₂ on 4H-SiC", "family": "amorphous insulators on GaN and silicon carbide", "design": {"channel": "4H-SiC", "host": "Ba", "guest": "Hf", "share": 0.2, "nitrogen": 0}, "what": "one periodic stack of amorphous Ba₀.₈Hf₀.₂O₁.₂ and 4H-SiC(0001), with two interfaces", "formula": "Ba32Hf8C120H24O60Si120", "method": "Quenched from the melt with the learned potential PET-MAD, and partly relaxed in r²SCAN with the channel's inner planes held. The barriers use this stack's line-up, HSE06 edges for the channel, and dielectric-dependent PBE0 edges for the vibrating glass. The channel is two mirrored halves, whose backs are capped with hydrogen and face each other across a gap.", "check_against_measurements": {"summary": "Barriers for holes were compared with 18 photoemission values from three groups, mostly of simple oxides on GaN. A change of insulator within one group's values was 0.63 eV off, against 1.03 eV for predicting no change, but among the metal oxides alone it was hardly better than predicting no change. Barriers for electrons failed the same check (1.6 eV off, no better than no change), and oxynitrides, the interface's own dipole and the other properties are unchecked.", "properties": {"barrier for holes": {"bar": "missed, with an error in a change of 0.63 eV, where 0.5 was allowed and predicting no change gives 1.03", "least_change_taken_as_resolved": "0.65 eV"}}, "failed": {"barrier for electrons": "an error in a change of 1.63 eV, against a bar of 0.50 and 1.60 for predicting no change"}}, "known_limit": "Against 12 measured cases on GaN and SiC, ten of this method's conduction edges were within about 0.8 eV, as often high as low. MgO's was about 3 eV too low, and that of an oxide of Al and Ti 1.5 eV too high. So a change in the barrier for electrons between insulators was no better than predicting none.", "caveats": ["By our own rule, a cell is partly crystallised if its cations' strongest Bragg peak is over half a perfect crystal's. Glassy ones have 0.15 to 0.4 of it, and some lie between.", "The hybrid's gaps of these glasses can miss those of real films by about 2 eV either way. Silica's is 9.9 eV against a measured 8.9 (Afanas'ev and Stesmans, 2000), and MgO's barriers on GaN are 2.3 eV for holes and 0.1 for electrons, against a measured 1.2 and 2.8 (Supardan and colleagues, 2019)."], "quench_ps": 13.8, "partly_crystallised": false, "strongest_bragg_peak_of_the_cations": 0.309, "barriers_ev": {"electrons": 0.223, "holes": 0.863}, "r2scan_gap_at_one_k_point_ev": 1.314, "largest_force_left_ev_angstrom": 0.056, "structure_from_learned_potential": {"lattice_angstrom": [[9.228, 5.328, 0.0], [-9.228, 5.328, 0.0], [0.0, 0.0, 50.355]], "sites_fractional": [["Si", 0.9982, 0.4965, 0.5445], ["Si", 0.1681, 0.8352, 0.5451], ["Si", 0.0001, 0.0004, 0.5462], ["Si", 0.1631, 0.3298, 0.5438], ["Si", 0.3328, 0.6647, 0.5458], ["Si", 0.3299, 0.1677, 0.544], ["Si", 0.5021, 0.5012, 0.5327], ["Si", 0.6611, 0.8323, 0.5465], ["Si", 0.5022, 0.0074, 0.5469], ["Si", 0.6655, 0.3432, 0.545], ["Si", 0.8401, 0.6696, 0.5448], ["Si", 0.8391, 0.1653, 0.5465], ["C", 0.1665, 0.6656, 0.5327], ["C", 0.3343, 0.002, 0.5326], ["C", 0.1632, 0.1649, 0.5314], ["C", 0.3323, 0.4989, 0.5313], ["C", 0.4979, 0.8353, 0.5332], ["C", 0.4976, 0.3315, 0.5299], ["C", 0.6704, 0.6696, 0.5323], ["C", 0.8309, 0.9962, 0.5331], ["C", 0.6712, 0.1727, 0.534], ["C", 0.8352, 0.5028, 0.5316], ["C", 0.0024, 0.8365, 0.5321], ["C", 0.9997, 0.3327, 0.5317], ["Si", 0.1667, 0.667, 0.4948], ["Si", 0.3332, 0.9997, 0.4948], ["Si", 0.1649, 0.1652, 0.4943], ["Si", 0.3314, 0.4997, 0.4932], ["Si", 0.4997, 0.8349, 0.4952], ["Si", 0.4994, 0.3313, 0.4927], ["Si", 0.6692, 0.6691, 0.4936], ["Si", 0.8327, 0.9996, 0.4952], ["Si", 0.668, 0.1676, 0.4955], ["Si", 0.8344, 0.5004, 0.4944], ["Si", 0.001, 0.8343, 0.4947], ["Si", 0.999, 0.3325, 0.4944], ["C", 0.1667, 0.5, 0.4818], ["C", 0.3333, 0.8333, 0.4818], ["C", 0.1667, 1.0, 0.4818], ["C", 0.3333, 0.3333, 0.4818], ["C", 0.5, 0.6667, 0.4818], ["C", 0.5, 0.1667, 0.4818], ["C", 0.6667, 0.5, 0.4818], ["C", 0.8333, 0.8333, 0.4818], ["C", 0.6667, 1.0, 0.4818], ["C", 0.8333, 0.3333, 0.4818], ["C", 0.0, 0.6667, 0.4818], ["C", 0.0, 0.1667, 0.4818], ["Si", 0.1667, 0.5, 0.4442], ["Si", 0.3333, 0.8333, 0.4442], ["Si", 0.1667, 1.0, 0.4442], ["Si", 0.3333, 0.3333, 0.4442], ["Si", 0.5, 0.6667, 0.4442], ["Si", 0.5, 0.1667, 0.4442], ["Si", 0.6667, 0.5, 0.4442], ["Si", 0.8333, 0.8333, 0.4442], ["Si", 0.6667, 1.0, 0.4442], ["Si", 0.8333, 0.3333, 0.4442], ["Si", 0.0, 0.6667, 0.4442], ["Si", 0.0, 0.1667, 0.4442], ["C", 0.1667, 0.6667, 0.4317], ["C", 0.3333, 0.0, 0.4317], ["C", 0.1667, 0.1667, 0.4317], ["C", 0.3333, 0.5, 0.4317], ["C", 0.5, 0.8333, 0.4317], ["C", 0.5, 0.3333, 0.4317], ["C", 0.6667, 0.6667, 0.4317], ["C", 0.8333, 0.0, 0.4317], ["C", 0.6667, 0.1667, 0.4317], ["C", 0.8333, 0.5, 0.4317], ["C", 0.0, 0.8333, 0.4317], ["C", 0.0, 0.3333, 0.4317], ["Si", 0.1667, 0.6667, 0.3942], ["Si", 0.3333, 0.0, 0.3942], ["Si", 0.1667, 0.1667, 0.3942], ["Si", 0.3333, 0.5, 0.3942], ["Si", 0.5, 0.8333, 0.3942], ["Si", 0.5, 0.3333, 0.3942], ["Si", 0.6667, 0.6667, 0.3942], ["Si", 0.8333, 0.0, 0.3942], ["Si", 0.6667, 0.1667, 0.3942], ["Si", 0.8333, 0.5, 0.3942], ["Si", 0.0, 0.8333, 0.3942], ["Si", 0.0, 0.3333, 0.3942], ["C", 1.0, 0.5, 0.3818], ["C", 0.1667, 0.8333, 0.3818], ["C", 0.0, 0.0, 0.3818], ["C", 0.1667, 0.3333, 0.3818], ["C", 0.3333, 0.6667, 0.3818], ["C", 0.3333, 0.1667, 0.3818], ["C", 0.5, 0.5, 0.3818], ["C", 0.6667, 0.8333, 0.3818], ["C", 0.5, 1.0, 0.3818], ["C", 0.6667, 0.3333, 0.3818], ["C", 0.8333, 0.6667, 0.3818], ["C", 0.8333, 0.1667, 0.3818], ["Si", 1.0, 0.5, 0.3442], ["Si", 0.1667, 0.8333, 0.3442], ["Si", 0.0, 0.0, 0.3442], ["Si", 0.1667, 0.3333, 0.3442], ["Si", 0.3333, 0.6667, 0.3442], ["Si", 0.3333, 0.1667, 0.3442], ["Si", 0.5, 0.5, 0.3442], ["Si", 0.6667, 0.8333, 0.3442], ["Si", 0.5, 1.0, 0.3442], ["Si", 0.6667, 0.3333, 0.3442], ["Si", 0.8333, 0.6667, 0.3442], ["Si", 0.8333, 0.1667, 0.3442], ["C", 0.1667, 0.6667, 0.3317], ["C", 0.3333, 0.0, 0.3317], ["C", 0.1667, 0.1667, 0.3317], ["C", 0.3333, 0.5, 0.3317], ["C", 0.5, 0.8333, 0.3317], ["C", 0.5, 0.3333, 0.3317], ["C", 0.6667, 0.6667, 0.3317], ["C", 0.8333, 0.0, 0.3317], ["C", 0.6667, 0.1667, 0.3317], ["C", 0.8333, 0.5, 0.3317], ["C", 0.0, 0.8333, 0.3317], ["C", 0.0, 0.3333, 0.3317], ["H", 0.1667, 0.6667, 0.3104], ["H", 0.3333, 0.0, 0.3104], ["H", 0.1667, 0.1667, 0.3104], ["H", 0.3333, 0.5, 0.3104], ["H", 0.5, 0.8333, 0.3104], ["H", 0.5, 0.3333, 0.3104], ["H", 0.6667, 0.6667, 0.3104], ["H", 0.8333, 0.0, 0.3104], ["H", 0.6667, 0.1667, 0.3104], ["H", 0.8333, 0.5, 0.3104], ["H", 0.0, 0.8333, 0.3104], ["H", 0.0, 0.3333, 0.3104], ["Si", 0.998, 0.4978, 0.9983], ["Si", 0.1685, 0.8397, 0.9993], ["Si", 0.9971, 0.9976, 0.999], ["Si", 0.1623, 0.3365, 0.9987], ["Si", 0.3319, 0.6675, 0.0081], ["Si", 0.3353, 0.1691, 0.008], ["Si", 0.4969, 0.5027, 0.9983], ["Si", 0.6722, 0.8336, 0.9983], ["Si", 0.5023, 0.0028, 0.9993], ["Si", 0.6662, 0.3363, 0.9979], ["Si", 0.8359, 0.6668, 0.9988], ["Si", 0.8333, 0.167, 0.9974], ["C", 0.1644, 0.6687, 0.0121], ["C", 0.3359, 0.0019, 0.0132], ["C", 0.1661, 0.1689, 0.0115], ["C", 0.3305, 0.4991, 0.0127], ["C", 0.5026, 0.8343, 0.012], ["C", 0.5007, 0.3382, 0.0125], ["C", 0.666, 0.6657, 0.0116], ["C", 0.8333, 0.0014, 0.0119], ["C", 0.6678, 0.169, 0.0113], ["C", 0.8338, 0.4994, 0.0118], ["C", 0.0013, 0.8352, 0.0124], ["C", 0.9978, 0.3328, 0.012], ["Si", 0.1646, 0.6664, 0.0505], ["Si", 0.3339, 0.9999, 0.0509], ["Si", 0.1652, 0.1667, 0.0503], ["Si", 0.3328, 0.4992, 0.0506], ["Si", 0.502, 0.8343, 0.0504], ["Si", 0.5018, 0.3354, 0.0505], ["Si", 0.6671, 0.6668, 0.0492], ["Si", 0.8331, 0.9999, 0.0494], ["Si", 0.6679, 0.1678, 0.0491], ["Si", 0.8334, 0.4993, 0.0493], ["Si", 0.9995, 0.8334, 0.0496], ["Si", 0.9986, 0.3328, 0.0494], ["C", 0.1667, 0.5, 0.0624], ["C", 0.3333, 0.8333, 0.0624], ["C", 0.1667, 1.0, 0.0624], ["C", 0.3333, 0.3333, 0.0624], ["C", 0.5, 0.6667, 0.0624], ["C", 0.5, 0.1667, 0.0624], ["C", 0.6667, 0.5, 0.0624], ["C", 0.8333, 0.8333, 0.0624], ["C", 0.6667, 1.0, 0.0624], ["C", 0.8333, 0.3333, 0.0624], ["C", 0.0, 0.6667, 0.0624], ["C", 0.0, 0.1667, 0.0624], ["Si", 0.1667, 0.5, 0.1], ["Si", 0.3333, 0.8333, 0.1], ["Si", 0.1667, 1.0, 0.1], ["Si", 0.3333, 0.3333, 0.1], ["Si", 0.5, 0.6667, 0.1], ["Si", 0.5, 0.1667, 0.1], ["Si", 0.6667, 0.5, 0.1], ["Si", 0.8333, 0.8333, 0.1], ["Si", 0.6667, 1.0, 0.1], ["Si", 0.8333, 0.3333, 0.1], ["Si", 0.0, 0.6667, 0.1], ["Si", 0.0, 0.1667, 0.1], ["C", 0.1667, 0.6667, 0.1125], ["C", 0.3333, 0.0, 0.1125], ["C", 0.1667, 0.1667, 0.1125], ["C", 0.3333, 0.5, 0.1125], ["C", 0.5, 0.8333, 0.1125], ["C", 0.5, 0.3333, 0.1125], ["C", 0.6667, 0.6667, 0.1125], ["C", 0.8333, 0.0, 0.1125], ["C", 0.6667, 0.1667, 0.1125], ["C", 0.8333, 0.5, 0.1125], ["C", 0.0, 0.8333, 0.1125], ["C", 0.0, 0.3333, 0.1125], ["Si", 0.1667, 0.6667, 0.15], ["Si", 0.3333, 0.0, 0.15], ["Si", 0.1667, 0.1667, 0.15], ["Si", 0.3333, 0.5, 0.15], ["Si", 0.5, 0.8333, 0.15], ["Si", 0.5, 0.3333, 0.15], ["Si", 0.6667, 0.6667, 0.15], ["Si", 0.8333, 0.0, 0.15], ["Si", 0.6667, 0.1667, 0.15], ["Si", 0.8333, 0.5, 0.15], ["Si", 0.0, 0.8333, 0.15], ["Si", 0.0, 0.3333, 0.15], ["C", 1.0, 0.5, 0.1624], ["C", 0.1667, 0.8333, 0.1624], ["C", 0.0, 0.0, 0.1624], ["C", 0.1667, 0.3333, 0.1624], ["C", 0.3333, 0.6667, 0.1624], ["C", 0.3333, 0.1667, 0.1624], ["C", 0.5, 0.5, 0.1624], ["C", 0.6667, 0.8333, 0.1624], ["C", 0.5, 1.0, 0.1624], ["C", 0.6667, 0.3333, 0.1624], ["C", 0.8333, 0.6667, 0.1624], ["C", 0.8333, 0.1667, 0.1624], ["Si", 1.0, 0.5, 0.2], ["Si", 0.1667, 0.8333, 0.2], ["Si", 0.0, 0.0, 0.2], ["Si", 0.1667, 0.3333, 0.2], ["Si", 0.3333, 0.6667, 0.2], ["Si", 0.3333, 0.1667, 0.2], ["Si", 0.5, 0.5, 0.2], ["Si", 0.6667, 0.8333, 0.2], ["Si", 0.5, 1.0, 0.2], ["Si", 0.6667, 0.3333, 0.2], ["Si", 0.8333, 0.6667, 0.2], ["Si", 0.8333, 0.1667, 0.2], ["C", 0.1667, 0.6667, 0.2125], ["C", 0.3333, 0.0, 0.2125], ["C", 0.1667, 0.1667, 0.2125], ["C", 0.3333, 0.5, 0.2125], ["C", 0.5, 0.8333, 0.2125], ["C", 0.5, 0.3333, 0.2125], ["C", 0.6667, 0.6667, 0.2125], ["C", 0.8333, 0.0, 0.2125], ["C", 0.6667, 0.1667, 0.2125], ["C", 0.8333, 0.5, 0.2125], ["C", 0.0, 0.8333, 0.2125], ["C", 0.0, 0.3333, 0.2125], ["H", 0.1667, 0.6667, 0.2338], ["H", 0.3333, 0.0, 0.2338], ["H", 0.1667, 0.1667, 0.2338], ["H", 0.3333, 0.5, 0.2338], ["H", 0.5, 0.8333, 0.2338], ["H", 0.5, 0.3333, 0.2338], ["H", 0.6667, 0.6667, 0.2338], ["H", 0.8333, 0.0, 0.2338], ["H", 0.6667, 0.1667, 0.2338], ["H", 0.8333, 0.5, 0.2338], ["H", 0.0, 0.8333, 0.2338], ["H", 0.0, 0.3333, 0.2338], ["O", 0.1842, 0.6204, 0.7017], ["O", 0.2741, 0.1832, 0.8264], ["Ba", 0.683, 0.1278, 0.7438], ["Ba", 0.1656, 0.3652, 0.7321], ["O", 0.0262, 0.0158, 0.6349], ["Ba", 0.2302, 0.5554, 0.7993], ["O", 0.1798, 0.5185, 0.916], ["O", 0.8712, 0.8363, 0.9181], ["O", 0.4629, 0.7243, 0.8218], ["O", 0.9018, 0.0605, 0.845], ["O", 0.5326, 0.1872, 0.641], ["Hf", 0.3991, 0.7286, 0.7003], ["O", 0.4801, 0.6211, 0.7184], ["O", 0.8664, 0.1647, 0.5785], ["Ba", 0.8048, 0.8118, 0.6137], ["O", 0.1601, 0.3398, 0.9668], ["O", 0.6467, 0.811, 0.5785], ["O", 0.6482, 0.3748, 0.5756], ["O", 0.8568, 0.6806, 0.577], ["O", 0.6834, 0.3119, 0.7038], ["Ba", 0.646, 0.4442, 0.6645], ["Ba", 0.1412, 0.2345, 0.8657], ["O", 0.0063, 0.1729, 0.9206], ["Ba", 0.5489, 0.4279, 0.7342], ["Ba", 0.4005, 0.668, 0.8696], ["O", 0.5506, 0.4012, 0.8052], ["O", 0.1623, 0.4687, 0.8469], ["O", 0.4638, 0.169, 0.7665], ["Ba", 0.5341, 0.3554, 0.8546], ["O", 0.7724, 0.3539, 0.8473], ["Ba", 0.4164, 0.7539, 0.9413], ["O", 0.9494, 0.3364, 0.761], ["O", 0.3306, 0.6371, 0.5772], ["O", 0.8391, 0.1681, 0.9648], ["O", 0.987, 0.4895, 0.5776], ["Ba", 0.6269, 0.0829, 0.6745], ["Ba", 0.803, 0.8273, 0.72], ["O", 0.1661, 0.331, 0.5759], ["O", 0.1043, 0.8349, 0.8679], ["Hf", 0.8396, 0.9791, 0.9369], ["Ba", 0.6158, 0.1608, 0.9316], ["O", 0.2419, 0.802, 0.7857], ["Ba", 0.2375, 0.1763, 0.9418], ["Ba", 0.9179, 0.5172, 0.7249], ["O", 0.1677, 0.7165, 0.6269], ["O", 0.8462, 0.6999, 0.821], ["Ba", 0.6412, 0.6863, 0.7927], ["Hf", 0.356, 0.2482, 0.7897], ["Ba", 0.8079, 0.4676, 0.7997], ["Hf", 0.3014, 0.974, 0.8804], ["Hf", 0.048, 0.1833, 0.6053], ["Hf", 0.0218, 0.3626, 0.9361], ["Ba", 0.4956, 0.9572, 0.8059], ["Ba", 0.9971, 0.5295, 0.8711], ["Ba", 0.4378, 0.8209, 0.6107], ["O", 0.1568, 0.0781, 0.7737], ["Ba", 0.8233, 0.8049, 0.8661], ["O", 0.0002, 0.0059, 0.967], ["Ba", 0.7354, 0.2592, 0.6065], ["O", 0.012, 0.4996, 0.9662], ["O", 0.8658, 0.6032, 0.6291], ["O", 0.3305, 0.4022, 0.7725], ["O", 0.189, 0.8553, 0.968], ["O", 0.0067, 0.0089, 0.5791], ["O", 0.2418, 0.2994, 0.624], ["O", 0.7198, 0.9635, 0.7754], ["O", 0.3366, 0.1908, 0.5754], ["O", 0.4927, 0.9884, 0.9679], ["Ba", 0.2919, 0.0565, 0.6161], ["O", 0.068, 0.9871, 0.694], ["O", 0.8448, 0.669, 0.9673], ["O", 0.4653, 0.9232, 0.715], ["O", 0.828, 0.6454, 0.6925], ["O", 0.5732, 0.582, 0.8817], ["O", 0.6759, 0.9618, 0.9151], ["O", 0.949, 0.2263, 0.6349], ["O", 0.6779, 0.8388, 0.966], ["Hf", 0.016, 0.1074, 0.6714], ["O", 0.8308, 0.0393, 0.6896], ["Ba", 0.0599, 0.7772, 0.6687], ["Ba", 0.2521, 0.9481, 0.7439], ["O", 0.5057, 0.0213, 0.5791], ["O", 0.7735, 0.5978, 0.7546], ["O", 0.4596, 0.0093, 0.8559], ["Ba", 0.74, 0.1271, 0.8689], ["Ba", 0.0387, 0.721, 0.9321], ["Ba", 0.9578, 0.1315, 0.7945], ["O", 0.3246, 0.8779, 0.9108], ["O", 0.1482, 0.302, 0.6846], ["O", 0.3269, 0.1605, 0.8938], ["O", 0.4547, 0.7544, 0.6628], ["Ba", 0.1785, 0.4795, 0.6499], ["O", 0.8682, 0.3605, 0.9129], ["Hf", 0.0126, 0.6535, 0.5997], ["O", 0.6458, 0.3387, 0.9665], ["Ba", 0.6565, 0.5652, 0.9317], ["Ba", 0.4341, 0.4428, 0.5922], ["Ba", 0.1048, 0.8906, 0.8147], ["O", 0.1621, 0.8296, 0.5778], ["O", 0.4731, 0.4965, 0.9668]]}, "structure_after_r2scan": {"lattice_angstrom": [[9.228, 5.328, 0.0], [-9.228, 5.328, 0.0], [0.0, 0.0, 50.355]], "sites_fractional": [["Si", 0.9981, 0.496, 0.5443], ["Si", 0.1673, 0.8343, 0.5448], ["Si", 0.9995, 0.9994, 0.5457], ["Si", 0.1628, 0.3291, 0.5436], ["Si", 0.3326, 0.6642, 0.5455], ["Si", 0.3296, 0.1672, 0.5439], ["Si", 0.502, 0.5006, 0.5339], ["Si", 0.6614, 0.8317, 0.5462], ["Si", 0.5013, 0.0058, 0.5468], ["Si", 0.6652, 0.3422, 0.5449], ["Si", 0.8398, 0.6686, 0.5445], ["Si", 0.8385, 0.1648, 0.5461], ["C", 0.1662, 0.6651, 0.5326], ["C", 0.3339, 0.0015, 0.5325], ["C", 0.1631, 0.1644, 0.5312], ["C", 0.3323, 0.4984, 0.5312], ["C", 0.4979, 0.8348, 0.5331], ["C", 0.4974, 0.3315, 0.53], ["C", 0.6703, 0.6689, 0.5321], ["C", 0.8307, 0.996, 0.5328], ["C", 0.6703, 0.1716, 0.534], ["C", 0.8348, 0.5017, 0.5315], ["C", 0.002, 0.8357, 0.5319], ["C", 0.9996, 0.3324, 0.5316], ["Si", 0.1667, 0.6669, 0.4949], ["Si", 0.3331, 0.9996, 0.4949], ["Si", 0.1649, 0.1651, 0.4943], ["Si", 0.3318, 0.4994, 0.4933], ["Si", 0.4996, 0.8347, 0.4953], ["Si", 0.4993, 0.3315, 0.4929], ["Si", 0.6689, 0.6685, 0.4936], ["Si", 0.8325, 0.9994, 0.4951], ["Si", 0.6681, 0.1676, 0.4956], ["Si", 0.8343, 0.5002, 0.4944], ["Si", 0.0009, 0.8341, 0.4946], ["Si", 0.999, 0.3325, 0.4944], ["C", 0.1667, 0.5, 0.4818], ["C", 0.3333, 0.8333, 0.4818], ["C", 0.1667, 1.0, 0.4818], ["C", 0.3333, 0.3333, 0.4818], ["C", 0.5, 0.6667, 0.4818], ["C", 0.5, 0.1667, 0.4818], ["C", 0.6667, 0.5, 0.4818], ["C", 0.8333, 0.8333, 0.4818], ["C", 0.6667, 1.0, 0.4818], ["C", 0.8333, 0.3333, 0.4818], ["C", 0.0, 0.6667, 0.4818], ["C", 0.0, 0.1667, 0.4818], ["Si", 0.1667, 0.5, 0.4442], ["Si", 0.3333, 0.8333, 0.4442], ["Si", 0.1667, 1.0, 0.4442], ["Si", 0.3333, 0.3333, 0.4442], ["Si", 0.5, 0.6667, 0.4442], ["Si", 0.5, 0.1667, 0.4442], ["Si", 0.6667, 0.5, 0.4442], ["Si", 0.8333, 0.8333, 0.4442], ["Si", 0.6667, 1.0, 0.4442], ["Si", 0.8333, 0.3333, 0.4442], ["Si", 0.0, 0.6667, 0.4442], ["Si", 0.0, 0.1667, 0.4442], ["C", 0.1667, 0.6667, 0.4317], ["C", 0.3333, 0.0, 0.4317], ["C", 0.1667, 0.1667, 0.4317], ["C", 0.3333, 0.5, 0.4317], ["C", 0.5, 0.8333, 0.4317], ["C", 0.5, 0.3333, 0.4317], ["C", 0.6667, 0.6667, 0.4317], ["C", 0.8333, 0.0, 0.4317], ["C", 0.6667, 0.1667, 0.4317], ["C", 0.8333, 0.5, 0.4317], ["C", 0.0, 0.8333, 0.4317], ["C", 0.0, 0.3333, 0.4317], ["Si", 0.1667, 0.6667, 0.3942], ["Si", 0.3333, 0.0, 0.3942], ["Si", 0.1667, 0.1667, 0.3942], ["Si", 0.3333, 0.5, 0.3942], ["Si", 0.5, 0.8333, 0.3942], ["Si", 0.5, 0.3333, 0.3942], ["Si", 0.6667, 0.6667, 0.3942], ["Si", 0.8333, 0.0, 0.3942], ["Si", 0.6667, 0.1667, 0.3942], ["Si", 0.8333, 0.5, 0.3942], ["Si", 0.0, 0.8333, 0.3942], ["Si", 0.0, 0.3333, 0.3942], ["C", 1.0, 0.5, 0.3818], ["C", 0.1667, 0.8333, 0.3818], ["C", 0.0, 0.0, 0.3818], ["C", 0.1667, 0.3333, 0.3818], ["C", 0.3333, 0.6667, 0.3818], ["C", 0.3333, 0.1667, 0.3818], ["C", 0.5, 0.5, 0.3818], ["C", 0.6667, 0.8333, 0.3818], ["C", 0.5, 1.0, 0.3818], ["C", 0.6667, 0.3333, 0.3818], ["C", 0.8333, 0.6667, 0.3818], ["C", 0.8333, 0.1667, 0.3818], ["Si", 1.0, 0.5, 0.3442], ["Si", 0.1667, 0.8333, 0.3442], ["Si", 0.0, 0.0, 0.3442], ["Si", 0.1667, 0.3333, 0.3442], ["Si", 0.3333, 0.6667, 0.3442], ["Si", 0.3333, 0.1667, 0.3442], ["Si", 0.5, 0.5, 0.3442], ["Si", 0.6667, 0.8333, 0.3442], ["Si", 0.5, 1.0, 0.3442], ["Si", 0.6667, 0.3333, 0.3442], ["Si", 0.8333, 0.6667, 0.3442], ["Si", 0.8333, 0.1667, 0.3442], ["C", 0.1667, 0.6667, 0.3317], ["C", 0.3333, 0.0, 0.3317], ["C", 0.1667, 0.1667, 0.3317], ["C", 0.3333, 0.5, 0.3317], ["C", 0.5, 0.8333, 0.3317], ["C", 0.5, 0.3333, 0.3317], ["C", 0.6667, 0.6667, 0.3317], ["C", 0.8333, 0.0, 0.3317], ["C", 0.6667, 0.1667, 0.3317], ["C", 0.8333, 0.5, 0.3317], ["C", 0.0, 0.8333, 0.3317], ["C", 0.0, 0.3333, 0.3317], ["H", 0.1667, 0.6667, 0.3104], ["H", 0.3333, 0.0, 0.3104], ["H", 0.1667, 0.1667, 0.3104], ["H", 0.3333, 0.5, 0.3104], ["H", 0.5, 0.8333, 0.3104], ["H", 0.5, 0.3333, 0.3104], ["H", 0.6667, 0.6667, 0.3104], ["H", 0.8333, 0.0, 0.3104], ["H", 0.6667, 0.1667, 0.3104], ["H", 0.8333, 0.5, 0.3104], ["H", 0.0, 0.8333, 0.3104], ["H", 0.0, 0.3333, 0.3104], ["Si", 0.9978, 0.4963, 0.9981], ["Si", 0.1675, 0.8408, 0.9991], ["Si", 0.9965, 0.9961, 0.9993], ["Si", 0.1627, 0.335, 0.9986], ["Si", 0.3316, 0.6664, 0.0081], ["Si", 0.3357, 0.1679, 0.0083], ["Si", 0.4974, 0.5024, 0.9984], ["Si", 0.6729, 0.8323, 0.9987], ["Si", 0.5015, 0.0001, 0.9993], ["Si", 0.6643, 0.3331, 0.9979], ["Si", 0.836, 0.6651, 0.9986], ["Si", 0.8332, 0.1659, 0.9974], ["C", 0.1643, 0.6686, 0.0116], ["C", 0.336, 0.0009, 0.0134], ["C", 0.1663, 0.1675, 0.0117], ["C", 0.3303, 0.4983, 0.0127], ["C", 0.5025, 0.8325, 0.0122], ["C", 0.5005, 0.3373, 0.0126], ["C", 0.6668, 0.6647, 0.0117], ["C", 0.8332, 0.0009, 0.012], ["C", 0.6672, 0.1672, 0.0113], ["C", 0.8331, 0.4974, 0.0116], ["C", 0.0, 0.8337, 0.0126], ["C", 0.9981, 0.3319, 0.0119], ["Si", 0.1645, 0.6664, 0.0502], ["Si", 0.3339, 0.9999, 0.0508], ["Si", 0.1652, 0.1664, 0.0503], ["Si", 0.3328, 0.4992, 0.0506], ["Si", 0.502, 0.8338, 0.0504], ["Si", 0.5017, 0.3351, 0.0505], ["Si", 0.6672, 0.6665, 0.0491], ["Si", 0.833, 0.9996, 0.0493], ["Si", 0.6678, 0.1675, 0.0489], ["Si", 0.8332, 0.4985, 0.049], ["Si", 0.9991, 0.833, 0.0495], ["Si", 0.9985, 0.3326, 0.0492], ["C", 0.1667, 0.5, 0.0624], ["C", 0.3333, 0.8333, 0.0624], ["C", 0.1667, 1.0, 0.0624], ["C", 0.3333, 0.3333, 0.0624], ["C", 0.5, 0.6667, 0.0624], ["C", 0.5, 0.1667, 0.0624], ["C", 0.6667, 0.5, 0.0624], ["C", 0.8333, 0.8333, 0.0624], ["C", 0.6667, 1.0, 0.0624], ["C", 0.8333, 0.3333, 0.0624], ["C", 0.0, 0.6667, 0.0624], ["C", 0.0, 0.1667, 0.0624], ["Si", 0.1667, 0.5, 0.1], ["Si", 0.3333, 0.8333, 0.1], ["Si", 0.1667, 1.0, 0.1], ["Si", 0.3333, 0.3333, 0.1], ["Si", 0.5, 0.6667, 0.1], ["Si", 0.5, 0.1667, 0.1], ["Si", 0.6667, 0.5, 0.1], ["Si", 0.8333, 0.8333, 0.1], ["Si", 0.6667, 1.0, 0.1], ["Si", 0.8333, 0.3333, 0.1], ["Si", 0.0, 0.6667, 0.1], ["Si", 0.0, 0.1667, 0.1], ["C", 0.1667, 0.6667, 0.1125], ["C", 0.3333, 0.0, 0.1125], ["C", 0.1667, 0.1667, 0.1125], ["C", 0.3333, 0.5, 0.1125], ["C", 0.5, 0.8333, 0.1125], ["C", 0.5, 0.3333, 0.1125], ["C", 0.6667, 0.6667, 0.1125], ["C", 0.8333, 0.0, 0.1125], ["C", 0.6667, 0.1667, 0.1125], ["C", 0.8333, 0.5, 0.1125], ["C", 0.0, 0.8333, 0.1125], ["C", 0.0, 0.3333, 0.1125], ["Si", 0.1667, 0.6667, 0.15], ["Si", 0.3333, 0.0, 0.15], ["Si", 0.1667, 0.1667, 0.15], ["Si", 0.3333, 0.5, 0.15], ["Si", 0.5, 0.8333, 0.15], ["Si", 0.5, 0.3333, 0.15], ["Si", 0.6667, 0.6667, 0.15], ["Si", 0.8333, 0.0, 0.15], ["Si", 0.6667, 0.1667, 0.15], ["Si", 0.8333, 0.5, 0.15], ["Si", 0.0, 0.8333, 0.15], ["Si", 0.0, 0.3333, 0.15], ["C", 1.0, 0.5, 0.1624], ["C", 0.1667, 0.8333, 0.1624], ["C", 0.0, 0.0, 0.1624], ["C", 0.1667, 0.3333, 0.1624], ["C", 0.3333, 0.6667, 0.1624], ["C", 0.3333, 0.1667, 0.1624], ["C", 0.5, 0.5, 0.1624], ["C", 0.6667, 0.8333, 0.1624], ["C", 0.5, 1.0, 0.1624], ["C", 0.6667, 0.3333, 0.1624], ["C", 0.8333, 0.6667, 0.1624], ["C", 0.8333, 0.1667, 0.1624], ["Si", 1.0, 0.5, 0.2], ["Si", 0.1667, 0.8333, 0.2], ["Si", 0.0, 0.0, 0.2], ["Si", 0.1667, 0.3333, 0.2], ["Si", 0.3333, 0.6667, 0.2], ["Si", 0.3333, 0.1667, 0.2], ["Si", 0.5, 0.5, 0.2], ["Si", 0.6667, 0.8333, 0.2], ["Si", 0.5, 1.0, 0.2], ["Si", 0.6667, 0.3333, 0.2], ["Si", 0.8333, 0.6667, 0.2], ["Si", 0.8333, 0.1667, 0.2], ["C", 0.1667, 0.6667, 0.2125], ["C", 0.3333, 0.0, 0.2125], ["C", 0.1667, 0.1667, 0.2125], ["C", 0.3333, 0.5, 0.2125], ["C", 0.5, 0.8333, 0.2125], ["C", 0.5, 0.3333, 0.2125], ["C", 0.6667, 0.6667, 0.2125], ["C", 0.8333, 0.0, 0.2125], ["C", 0.6667, 0.1667, 0.2125], ["C", 0.8333, 0.5, 0.2125], ["C", 0.0, 0.8333, 0.2125], ["C", 0.0, 0.3333, 0.2125], ["H", 0.1667, 0.6667, 0.2338], ["H", 0.3333, 0.0, 0.2338], ["H", 0.1667, 0.1667, 0.2338], ["H", 0.3333, 0.5, 0.2338], ["H", 0.5, 0.8333, 0.2338], ["H", 0.5, 0.3333, 0.2338], ["H", 0.6667, 0.6667, 0.2338], ["H", 0.8333, 0.0, 0.2338], ["H", 0.6667, 0.1667, 0.2338], ["H", 0.8333, 0.5, 0.2338], ["H", 0.0, 0.8333, 0.2338], ["H", 0.0, 0.3333, 0.2338], ["O", 0.1795, 0.6109, 0.7023], ["O", 0.2898, 0.1667, 0.829], ["Ba", 0.6754, 0.1127, 0.7455], ["Ba", 0.1605, 0.3646, 0.7319], ["O", 0.0226, 0.0085, 0.6335], ["Ba", 0.245, 0.5426, 0.8006], ["O", 0.1765, 0.5111, 0.9164], ["O", 0.875, 0.8317, 0.9189], ["O", 0.4774, 0.7116, 0.8231], ["O", 0.9138, 0.0457, 0.8455], ["O", 0.5298, 0.1833, 0.6414], ["Hf", 0.3931, 0.713, 0.7002], ["O", 0.4636, 0.5964, 0.7183], ["O", 0.8653, 0.1641, 0.5781], ["Ba", 0.7989, 0.8024, 0.6135], ["O", 0.161, 0.3358, 0.9667], ["O", 0.6471, 0.8093, 0.5781], ["O", 0.6471, 0.371, 0.5756], ["O", 0.8571, 0.6785, 0.5768], ["O", 0.6735, 0.3014, 0.7054], ["Ba", 0.6396, 0.4373, 0.665], ["Ba", 0.1511, 0.2226, 0.8671], ["O", 0.0073, 0.1656, 0.9205], ["Ba", 0.5407, 0.4145, 0.7373], ["Ba", 0.4099, 0.6615, 0.8706], ["O", 0.5506, 0.392, 0.8031], ["O", 0.1727, 0.4571, 0.8481], ["O", 0.4596, 0.1451, 0.7684], ["Ba", 0.5464, 0.3498, 0.8542], ["O", 0.7765, 0.3306, 0.8456], ["Ba", 0.4218, 0.7445, 0.942], ["O", 0.9379, 0.3247, 0.7612], ["O", 0.3303, 0.6364, 0.577], ["O", 0.8393, 0.1665, 0.9648], ["O", 0.9869, 0.4882, 0.5774], ["Ba", 0.6167, 0.0764, 0.6759], ["Ba", 0.8009, 0.8156, 0.7187], ["O", 0.1652, 0.329, 0.5757], ["O", 0.111, 0.824, 0.8714], ["Hf", 0.8403, 0.972, 0.9374], ["Ba", 0.6102, 0.1502, 0.9315], ["O", 0.2497, 0.7834, 0.7879], ["Ba", 0.238, 0.1678, 0.9426], ["Ba", 0.9102, 0.5054, 0.725], ["O", 0.1685, 0.7174, 0.6263], ["O", 0.8558, 0.6756, 0.8239], ["Ba", 0.6659, 0.6868, 0.7948], ["Hf", 0.3535, 0.2249, 0.7913], ["Ba", 0.8094, 0.4463, 0.799], ["Hf", 0.3108, 0.965, 0.8822], ["Hf", 0.0435, 0.1778, 0.6043], ["Hf", 0.0195, 0.3548, 0.9364], ["Ba", 0.5045, 0.9451, 0.808], ["Ba", 0.9998, 0.5149, 0.8707], ["Ba", 0.4383, 0.817, 0.6106], ["O", 0.1536, 0.0479, 0.7779], ["Ba", 0.8307, 0.7924, 0.8676], ["O", 0.9994, 0.0048, 0.9674], ["Ba", 0.7315, 0.2538, 0.6065], ["O", 0.0122, 0.4965, 0.966], ["O", 0.8652, 0.5975, 0.6289], ["O", 0.3083, 0.3641, 0.7728], ["O", 0.1866, 0.8652, 0.968], ["O", 0.0047, 0.0057, 0.5784], ["O", 0.2357, 0.2955, 0.6241], ["O", 0.7225, 0.9569, 0.7775], ["O", 0.3358, 0.1907, 0.5754], ["O", 0.4907, 0.9802, 0.9681], ["Ba", 0.2893, 0.0513, 0.6154], ["O", 0.057, 0.9788, 0.6927], ["O", 0.8463, 0.6653, 0.9672], ["O", 0.4613, 0.907, 0.7154], ["O", 0.8269, 0.6357, 0.6921], ["O", 0.5799, 0.5698, 0.8828], ["O", 0.6749, 0.951, 0.9156], ["O", 0.9412, 0.2158, 0.634], ["O", 0.6798, 0.8364, 0.9665], ["Hf", 0.0022, 0.0952, 0.6696], ["O", 0.8093, 0.0085, 0.6851], ["Ba", 0.0592, 0.7713, 0.6684], ["Ba", 0.2469, 0.9206, 0.7468], ["O", 0.5034, 0.0176, 0.579], ["O", 0.775, 0.5948, 0.7545], ["O", 0.4648, 0.9813, 0.8586], ["Ba", 0.7511, 0.1134, 0.8703], ["Ba", 0.0446, 0.7173, 0.932], ["Ba", 0.9648, 0.1263, 0.7952], ["O", 0.3311, 0.874, 0.9133], ["O", 0.1197, 0.2885, 0.6851], ["O", 0.3454, 0.1562, 0.8955], ["O", 0.4377, 0.7294, 0.6624], ["Ba", 0.1663, 0.4712, 0.65], ["O", 0.8652, 0.3477, 0.9126], ["Hf", 0.0119, 0.6519, 0.5992], ["O", 0.6388, 0.3303, 0.9665], ["Ba", 0.6567, 0.5501, 0.9323], ["Ba", 0.4288, 0.4406, 0.593], ["Ba", 0.1133, 0.8722, 0.8178], ["O", 0.161, 0.8276, 0.5774], ["O", 0.4736, 0.4967, 0.967]]}, "definitions": "The barrier for holes is the channel's valence edge less the insulator's, and that for electrons is the insulator's conduction edge less the channel's. By our own rule, the glass's valence edge passes over one filled level for every 20 anions, which in oxides usually puts it 0.2 to 0.7 eV under the highest, and with nitrogen can put it further. Its conduction edge passes over up to as many empty levels that are spread over fewer than ten atoms.", "run_times": ["r²SCAN and HSE06 on the channel's crystal (8 atoms): 8 s on 16 vCPUs (Intel Xeon).", "melt, quench and vibrations of the glass with PET-MAD, 6 runs (88 atoms): 1,099 to 1,543 s each on 4 vCPUs (AMD EPYC, Intel Xeon).", "r²SCAN relaxation of the glass in the DFT code, 6 runs (88 atoms): 592 to 990 s each on 16 vCPUs (AMD EPYC).", "levels of the glass in the DFT code, once with HSE06 and twice with dielectric-dependent PBE0, 6 runs (88 atoms): 307 to 771 s each on 16 vCPUs (AMD EPYC, Intel Xeon).", "melt and quench of the insulator on the channel with PET-MAD, 10 runs (268 atoms): 663 to 1,991 s each on 16 vCPUs (AMD EPYC, Intel Xeon).", "r²SCAN relaxation of the stack in the DFT code, 10 runs (364 atoms): 347 to 569 s each on 16 vCPUs (AMD EPYC, Intel Xeon)."]}